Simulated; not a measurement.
{"formula": "CuN4S4Cl2", "space_group": "Pnma", "property": "electric field gradients and quadrupole couplings", "method": {"name": "r²SCAN+rVV10", "program": "dft", "known_error": "In our tests on 74 crystals, none a known magnet or with a U, 83 quadrupole couplings lay typically 10% from the measured ones, but small ones can be far off, and in four salts with nearly degenerate d orbitals Fe's Mössbauer splittings were mostly 1.6 to 3 times too large."}, "notes": ["The gradients are for atoms at rest. Vzz is the tensor's principal value of largest size. A coupling is the size of eQVzz/h, for the isotope's tabulated quadrupole moment Q (Stone, IAEA, INDC(NDS)-0833, 2021). A site's number counts its element's sites in the structure's order.", "The gradients are those of the magnetic state, whose order, uneven filling of the orbitals or slight distortion can give a site a gradient or an asymmetry that the structure's symmetry forbids. Where it makes a site's atoms differ, the largest is given. An NQR line leaves out the hyperfine field of that order, which would split it.", "The remaining notes are on the crystal's structure and ground state.", "Without a U, the gap in r²SCAN+rVV10 of a compound with moments on an open d shell can be several times too narrow.", "r²SCAN+rVV10 can choose the wrong magnetic order, or give one to a crystal that really has none."], "caution": "Some of these results are doubtful; see the notes after them.", "structure": {"cell": {"a": 18.743, "b": 6.557, "c": 6.478}, "sites": [["Cu", "4a", 0, 0, 0], ["N", "8d", 0.1273, 0.0543, 0.1262], ["N", "8d", 0.2142, 0.0535, 0.4347], ["S", "4c", 0.1695, 0.25, 0.0291], ["S", "4c", 0.256, 0.25, 0.3427], ["S", "8d", 0.1302, 0.0467, 0.3774], ["Cl", "4c", 0.0152, 0.25, 0.7591], ["Cl", "4c", 0.4623, 0.25, 0.2791]], "relaxed_in": "r²SCAN+rVV10", "starting_structure": "a measured one from the Crystallography Open Database"}, "values": {"sites": {"Cu": {"Vzz_1e21_V_per_m2": -14.3, "asymmetry": 0.03, "Vzz_axis": "towards a neighbouring N", "isotope": "63Cu", "quadrupole_coupling_size_MHz": 76.3, "highest_NQR_line_MHz": 38.1}, "N1": {"Vzz_1e21_V_per_m2": -6.71, "asymmetry": 0.91, "isotope": "14N", "quadrupole_coupling_size_MHz": 3.32, "highest_NQR_line_MHz": 3.24}, "N2": {"Vzz_1e21_V_per_m2": 6.54, "asymmetry": 0.96, "isotope": "14N", "quadrupole_coupling_size_MHz": 3.23, "highest_NQR_line_MHz": 3.2}, "S1": {"Vzz_1e21_V_per_m2": 16.4, "asymmetry": 0.94, "isotope": "33S", "quadrupole_coupling_size_MHz": 27.6, "highest_NQR_line_MHz": 15.7}, "S2": {"Vzz_1e21_V_per_m2": -15.8, "asymmetry": 0.98, "isotope": "33S", "quadrupole_coupling_size_MHz": 26.5, "highest_NQR_line_MHz": 15.2}, "S3": {"Vzz_1e21_V_per_m2": 16.4, "asymmetry": 0.83, "isotope": "33S", "quadrupole_coupling_size_MHz": 27.5, "highest_NQR_line_MHz": 15.2}, "Cl1": {"Vzz_1e21_V_per_m2": -12.3, "asymmetry": 0.27, "isotope": "35Cl", "quadrupole_coupling_size_MHz": 24.4, "highest_NQR_line_MHz": 12.3}, "Cl2": {"Vzz_1e21_V_per_m2": -12.9, "asymmetry": 0.24, "isotope": "35Cl", "quadrupole_coupling_size_MHz": 25.5, "highest_NQR_line_MHz": 12.9}}}, "ground_state": {"method": "r²SCAN+rVV10", "program": "dft", "energy_above_hull_meV_per_atom": 410, "magnetic_order": "antiferromagnetic"}, "notes_on_the_results": {"notes": ["Among the atoms of Cu, Vzz lies along 4 different directions.", "By Löwdin's projections, Cu's d orbitals hold 9.41 electrons, and dxy + dx²−y² − (dxz + dyz)/2 − dz² is −0.51, with z along the axis of Vzz. These counts move charge from anions to cations, so they compare only between sites with like neighbours, and to about 0.03 electron. A positive imbalance makes Vzz more positive, but uneven p orbitals, which aren't counted, often outweigh it.", "Where the asymmetry is near 1, Vzz's sign and axis say little."]}, "run_times": {"this_property": ["r²SCAN+rVV10 single point with electric field gradients (88 atoms, 32 k-points, spin-polarised): 5.6 min on 16 vCPUs (AMD EPYC).", "r²SCAN+rVV10 single point (88 atoms, 32 k-points, spin-polarised): 4.8 min on 16 vCPUs (AMD EPYC).", "Together these used 2.8 vCPU-hours."]}}